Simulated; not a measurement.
{"formula": "Sc2MgIr4In", "space_group": "P4/mmm", "property": "plasma frequency and Fermi velocity", "method": {"name": "r²SCAN", "program": "The DFT code and BoltzTraP2 26.3.1", "known_error": "In our tests on 28 metals, its plasma frequencies missed the measured ones by 13% in the median and were mostly too high, most of all in the magnets Fe and FeSn, at 1.7 and 2.6 times the measured."}, "notes": ["BoltzTraP2 interpolated the bands from 390 irreducible k-points. The sums over the Fermi surface are at 300 K, without spin–orbit coupling. The plasma frequency is Drude's, unscreened. All electrons are taken to have one mean free path λ, which isn't calculated. Correlations that make electrons heavier are left out."], "structure": {"cell": {"a": 4.501, "c": 6.36}, "sites": [["Sc", "1a", 0, 0, 0], ["Sc", "1d", 0.5, 0.5, 0.5], ["Mg", "1b", 0, 0, 0.5], ["Ir", "4i", 0, 0.5, 0.2551], ["In", "1c", 0.5, 0.5, 0]], "relaxed_in": "r²SCAN", "starting_structure": "a calculated one from the Open Quantum Materials Database"}, "values": {"plasma_frequency_eV": 5.23, "rms_fermi_velocity_1e5_m_per_s": 7.27, "resistivity_times_mean_free_path_1e-16_ohm_m2": 13.8, "lowest_plasma_frequency_eV": 5.19, "highest_plasma_frequency_eV": 5.25, "resistivity_times_mean_free_path_along_best_axis_1e-16_ohm_m2": 13.7, "resistivity_times_mean_free_path_along_worst_axis_1e-16_ohm_m2": 13.8}, "ground_state": {"method": "r²SCAN", "program": "dft", "energy_above_hull_meV_per_atom": 1, "magnetic_order": "none"}, "notes_on_the_results": {"notes": ["The plasma frequency is 5.25 eV in the ab plane and 5.19 along c, with a root mean square of 5.23. On their own k-mesh, these sums have 0.32 states per eV and atom at the Fermi level.", "The resistivity times λ is 13.7 × 10⁻¹⁶ Ω m² in the ab plane and 13.8 along c, with a harmonic mean of 13.8."]}, "run_times": {"this_property": ["r²SCAN single point with band energies, 2 runs (8 atoms, 360 k-points): 11 s (bands at 72 k-points) and 18 s (bands at 168 k-points) on 4 vCPUs (AMD EPYC).", "r²SCAN single point with band energies, 3 runs (8 atoms, 360 k-points): from 9 s to 11 s (both of those: bands at 320 k-points) on 16 vCPUs (AMD EPYC), summing to 30 s.", "BoltzTraP2, band interpolation and Boltzmann transport, 3 runs (8 atoms, 5 bands): from 7 s (72 irreducible k-points) to 8 s (390 irreducible k-points) on 4 vCPUs (AMD EPYC), summing to 22 s.", "Together these used 11 vCPU-minutes."]}}